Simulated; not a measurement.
{"formula": "Ba3PaF10", "space_group": "Cmcm", "property": "electric field gradients and quadrupole couplings", "method": {"name": "r²SCAN", "program": "dft", "known_error": "In our tests on 74 crystals, none a known magnet or with a U, 83 quadrupole couplings lay typically 10% from the measured ones, but small ones can be far off, and in four salts with nearly degenerate d orbitals Fe's Mössbauer splittings were mostly 1.6 to 3 times too large."}, "notes": ["The gradients are for atoms at rest. Vzz is the tensor's principal value of largest size. A coupling is the size of eQVzz/h, for the isotope's tabulated quadrupole moment Q (Stone, IAEA, INDC(NDS)-0833, 2021). A site's number counts its element's sites in the structure's order.", "Spin–orbit coupling is left out, which can move the gradients at and beside Pa. In our tests it moved some heavy elements' by next to nothing, and Bi's in Bi₂Se₃ by over half.", "The gradients are those of the magnetic state, whose order, uneven filling of the orbitals or slight distortion can give a site a gradient or an asymmetry that the structure's symmetry forbids. Where it makes a site's atoms differ, the largest is given. An NQR line leaves out the hyperfine field of that order, which would split it.", "The remaining notes are on the crystal's structure and ground state.", "Few compounds of Pa have been made, so a missing competing phase is likelier than usual.", "A partly filled 5f shell has several states in r²SCAN, and a calculation can end in one that is up to 0.1 eV per atom above the lowest, with another gap and another ranking of the magnetic orders.", "r²SCAN puts the filled 5f levels of protactinium too high and the empty ones too low, so the real gap may be much wider than r²SCAN's, as it was by 1.5 to 2 eV in our tests of three dioxides.", "With spin–orbit coupling a gap in r²SCAN is usually too narrow, so it needn't be nearer the real one than the gap without.", "r²SCAN can choose the wrong magnetic order, or give one to a crystal that really has none."], "caution": "Some of these results are doubtful; see the notes after them.", "values": {"sites": {"Ba1": {"Vzz_1e21_V_per_m2": -4.31, "asymmetry": 0.3, "Vzz_axis": "along c", "isotope": "137Ba", "quadrupole_coupling_size_MHz": 24.6, "highest_NQR_line_MHz": 12.5}, "Ba2": {"Vzz_1e21_V_per_m2": -4.61, "asymmetry": 0.77, "Vzz_axis": "at 57° to its shortest bond (to F)", "isotope": "137Ba", "quadrupole_coupling_size_MHz": 26.3, "highest_NQR_line_MHz": 14.4}, "Pa": {"Vzz_1e21_V_per_m2": null}, "F1": {"Vzz_1e21_V_per_m2": -1.17, "asymmetry": 1.0}, "F2": {"Vzz_1e21_V_per_m2": -1.84, "asymmetry": 0.29}, "F3": {"Vzz_1e21_V_per_m2": 1.81, "asymmetry": 0.54}, "F4": {"Vzz_1e21_V_per_m2": 1.57, "asymmetry": 0.89}}}, "structure": {"cell": {"a": 11.175, "b": 13.481, "c": 6.284}, "sites": [["Ba", "4c", 0, 0.1088, 0.25], ["Ba", "8g", 0.219, 0.3898, 0.25], ["Pa", "4c", 0, 0.6779, 0.25], ["F", "8e", 0.1356, 0, 0], ["F", "8f", 0, 0.4048, 0.0532], ["F", "8g", 0.1768, 0.5912, 0.25], ["F", "16h", 0.1232, 0.2267, 0.5238]], "relaxed_in": "r²SCAN", "starting_structure": "a guess, made by putting other elements into another crystal's structure, and relaxing or resizing it with learned potentials"}, "ground_state": {"method": "r²SCAN", "program": "dft", "energy_above_hull_meV_per_atom": 0, "magnetic_order": "ferromagnetic", "kind_of_order_is_decided_in_this_method": false}, "notes_on_the_results": {"notes": ["In 10²¹ V/m², Vzz comes out as +35.4 (asymmetry 0.59) at Pa. That isn't given as a value, since the f shell may be partly filled, and this calculation can't be relied on for which of its orbitals are filled.", "Where the asymmetry is near 1, Vzz's sign and axis say little.", "The remaining notes are on the crystal's structure and ground state.", "The ground state's moments on protactinium are the spins alone, without the orbital moments that spin–orbit coupling brings. The real moments on protactinium, and their order, may be quite different, or they may vanish.", "The magnetic order is undecided, since the lowest states are too close to rank with confidence."]}, "run_times": {"this_property": ["r²SCAN single point with electric field gradients (28 atoms, 90 k-points, spin-polarised): 48 s on 16 vCPUs (Intel Xeon)."]}}